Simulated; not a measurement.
{"formula": "KAgH2", "space_group": "I-42d", "property": "orbital make-up of the electronic states", "method": {"name": "r²SCAN, with Löwdin's projections of the states", "program": "our DFT code", "known_error": "In our tests on 61 crystals, our DFT code and VASP agreed within 0.05 eV on a centre and 1 point on a share nine times in ten, but another choice of orbitals often changes a share by 10 to 60% of itself, and typically moves a centre by 0.1 eV, or by 0.3 for an early metal's d and 0.7 for a metal's p."}, "notes": ["Our DFT code projects the states on free atoms' orbitals, made orthogonal by Löwdin's method, and our own script averages over energy, so counts and shares are approximate.", "A shell's centre is the mean energy of the middle 80% of its filled states, over all its element's atoms, and its marks are the means around their 10% and 90% points. Its count includes its share of the bonds, so a formally empty shell has one too.", "Energies are from the valence-band top, and states are counted down to −12 eV, or −17 for K 3p. A shell may have gaps between its marks, so its centre is a mean and needn't be a level. Weight in a distant band can pull a mark far out, and the centre too.", "The shares of the highest filled and the lowest empty state are means over any states that are degenerate with them. Those within 0.3 eV can differ, since a flatter band nearby can outweigh that state.", "The remaining notes are on the crystal's structure and ground state.", "The gap in r²SCAN is typically 20 to 30% too narrow, by our tests."], "caution": "Some of these results are doubtful; see the notes after them.", "values": {"filled_shells": {"K 3p": {"electrons_per_atom": 6.0, "centre_eV": -14.7, "lower_mark_eV": -14.9, "upper_mark_eV": -14.5}, "Ag 4d": {"electrons_per_atom": 9.8, "centre_eV": -4.04, "lower_mark_eV": -5.7, "upper_mark_eV": -2.5}, "H 1s": {"electrons_per_atom": 1.5, "centre_eV": -3.68, "lower_mark_eV": -6.0, "upper_mark_eV": -0.8}}, "shares_within_0.3_eV_of_the_valence_band_top_percent": {"H 1s": 59, "Ag 4d": 30, "the rest": 11}, "shares_within_0.3_eV_of_the_conduction_band_bottom_percent": {"H 1s": 2, "Ag 4d": 2, "the rest": 96}, "shares_of_the_highest_filled_state_percent": {"H 1s": 61, "Ag 4d": 30, "the rest": 8}, "shares_of_the_lowest_empty_state_percent": {"Ag 4d": 2, "the rest": 98}}, "structure": {"cell": {"a": 5.691, "c": 7.876}, "sites": [["K", "4a", 0, 0, 0], ["Ag", "4b", 0, 0, 0.5], ["H", "8d", 0.3844, 0.25, 0.125]], "relaxed_in": "r²SCAN", "starting_structure": "a calculated one from the Alexandria database"}, "ground_state": {"method": "r²SCAN", "program": "our DFT code", "energy_above_hull_meV_per_atom": 38, "magnetic_order": "none"}, "notes_on_the_results": {"notes": ["The highest energy at which K 3p holds most of the states is −14.45 eV, and the next band begins 7.80 eV above that.", "The rest of the states lies in shells that aren't named, such as most elements' outer s, or in no orbital, as between the atoms. At the conduction-band bottom it is so large that the named shells are a poor description. Most metals' empty p shells aren't projected on, so their neighbours' counts and shares take in part of that weight."]}, "run_times": {"this_property": ["Our DFT code, r²SCAN single point with density of states (8 atoms, 6×6×6 k-mesh, 14×14×14 k-mesh for the density of states): 9 s on 16 vCPUs (AMD EPYC)."]}}